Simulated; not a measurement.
{"formula": "HgCd2Se3", "space_group": "Cc", "property": "point defect", "of": {"defect": "In on Cd's site", "site": ["Cd", "4a", 0.4986, 0.083, 0.5007]}, "method": {"name": "r²SCAN+rVV10 supercell at one k-point, searched from several starting structures in PBEsol, corrected for its size, and set against HSE06's band edges", "program": "VASP 6.6.1, with our DFT code for the band edges and the permittivity, and pydefect 0.10.1 for the correction", "known_error": "Twenty donors' levels were 0.15 eV from measured ones on average, but the seven deeper than 0.1 eV were 0.4 off and the worst 1.4; formation energies were 0.5 eV off for Schottky and Frenkel pairs, nearly all in halides, and a like calculation of neutral oxygen vacancies was 0.8 eV off."}, "notes": ["Only the nearest neighbours are listed, so longer bonds may be left out.", "The remaining notes are on the crystal's structure and ground state.", "With spin–orbit coupling a gap in r²SCAN+rVV10 is usually too narrow, so it needn't be nearer the real one than the gap without."], "caution": "Some of these results are doubtful; see the notes after them.", "structure": {"cell": {"a": 7.488, "b": 12.97, "c": 7.495, "beta": 109.52}, "sites": [["Hg", "4a", 0, 0.0839, 0], ["Cd", "4a", 0.0005, 0.25, 0.5007], ["Cd", "4a", 0.4986, 0.083, 0.5007], ["Se", "4a", 0.3732, 0.4159, 0.1234], ["Se", "4a", 0.3744, 0.2486, 0.627], ["Se", "4a", 0.3773, 0.0836, 0.127]], "relaxed_in": "r²SCAN+rVV10", "starting_structure": "a calculated one from the Alexandria database"}, "values": {"host_band_gap_eV": 0.94, "stable_charges": [1, 0], "transition_levels": [{"charges": "+1/0", "above_valence_band_eV": 0.93, "below_conduction_band_eV": 0.01, "kind": "shallow donor"}], "formation_energy_with_fermi_level_at_valence_band_top_eV": {"+1": -0.94, "0": -0.02}, "formation_energy_with_fermi_level_in_mid_gap_eV": -0.48, "growth_for_these_energies": {"favours_the_defect": "most", "chemical_potentials_from_elements_at_0_K_eV": {"In": -1.01, "Cd": -0.95}, "in_equilibrium_with": ["the phases into which the crystal would decompose, in its place", "elemental Hg", "solid HgSe from the Materials Project", "solid CdIn₂Se₄ from the Materials Project"]}}, "ground_state": {"method": "r²SCAN+rVV10", "program": "our DFT code", "energy_above_hull_meV_per_atom": 12, "magnetic_order": "none"}, "notes_on_the_results": {"notes": ["Charges from +1 to −1 were calculated, in a supercell of 48 atoms whose images lie 11.4 Å apart. There, at one mean-value k-point, away from Γ, VASP relaxed nine defect structures with PBEsol, and then, with r²SCAN+rVV10, the best at each charge that the defect held. A relaxation stops, often at its first step in the second functional, once it is predicted to gain under 4 meV more in the first or 8 meV in the second, and that gain is counted. One that runs out of steps may have up to 50 meV left. The size correction (after Kumagai and Oba) uses a static permittivity of 12.6 to 13.7 by axis, from our DFT code's perturbation theory with r²SCAN. That functional gives this crystal a direct gap of only 0.48 eV, so the permittivity is a rough one, from a coarse k-mesh that avoids the points of high symmetry. Of two sites it is on the one that is lowest at a charge of +1, by 0.01 eV in PBEsol. Its other charges were started only there, and on another site its levels may differ.", "Aligned by the mean electrostatic potential, HSE06's valence-band top lies 0.25 eV below r²SCAN+rVV10's, and its conduction-band bottom 0.26 eV above r²SCAN+rVV10's, whose gap is 0.42 eV with the supercell's settings. These values leave out spin–orbit coupling, which narrows the ground state's gap by 0.10 eV. Unless it is said below, a deep level stays put while those edges move, so its depth changes by that edge's shift.", "The level (+1/0) is shallow: no deeper state of its electron was found by a search that began in PBEsol, and a hydrogen-like model with a calculated band mass of 0.076 free-electron masses binds it by under 0.01 eV.", "At a charge of +1, it has 4 Se at 2.60 Å, where Cd had 4 Se at 2.64 Å.", "These energies put the crystal 12 meV per atom above its competing phases of other formulas, which is within the functional's error, so it is taken as level with them, which narrows the chemical potentials' range or fixes them.", "At a charge of −1 the extra electrons spread widely from each of the search's usual starting structures that settled in PBEsol, whose conduction band lies too low. So three distorted starting structures were relaxed again at a k-point where that band lies 0.66 eV higher. The lowest structure that kept those electrons localised was relaxed in r²SCAN+rVV10 at the usual k-point, and kept them there too.", "With the Fermi level at the valence-band top, the formation energy is 3.04 eV at a charge of −1. By these runs that charge is never stable, and in a larger cell the defect may not keep it.", "When neutral it costs about nothing, so it mixes freely with the host.", "The remaining notes are on the crystal's structure and ground state.", "In r²SCAN+rVV10, a gap as narrow as this crystal's is often half the real one, or less."]}, "run_times": {"this_property": ["Our DFT code, r²SCAN single point, 2 runs (12 atoms): 16 s (3×3×3 k-mesh) and 46 s (5×5×5 k-mesh) on 4 vCPUs (AMD EPYC).", "Our DFT code, r²SCAN single point with band energies (12 atoms, 84 k-points, bands at 136 k-points): 34 s on 16 vCPUs (AMD EPYC).", "Our DFT code, r²SCAN single point with band energies, 2 runs (12 atoms): 28 s (63 k-points, bands at 4 k-points) and 34 s (84 k-points, bands at 5 k-points) on 4 vCPUs (AMD EPYC).", "Our DFT code, HSE06 single point (12 atoms, 60 k-points): 2.1 min on 32 vCPUs (AMD EPYC).", "Our DFT code, r²SCAN DFPT permittivity and Born charges with their ground state (12 atoms, 3×3×3 k-mesh): 4.6 min on 16 vCPUs (AMD EPYC).", "Our DFT code, r²SCAN DFPT Γ-point phonons with their ground state (12 atoms, 3×3×3 k-mesh): 34 min on 16 vCPUs (AMD EPYC).", "pydefect, finite-size charge corrections, 9 runs: 1 to 3 s each on 4 vCPUs, summing to 17 s.", "Its runs, timed or not, include those on the perfect crystal, and any on an element, but not those behind its hull of competing phases."]}}